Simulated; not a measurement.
{"formula": "RbTi2Cl6", "space_group": "C2/m", "property": "relaxed structure and formation energy", "method": {"name": "r²SCAN+U+rVV10 (U = 1.4 eV on Ti)", "program": "dft", "known_error": "On oxides and halides with a U in our tests, it missed measured formation enthalpies by 0.03 eV per atom and volumes by 2% on average. Its competing phases and elements may have used any of our builds. Put on one zero, their energies agreed within 0.13 meV per atom in nine of ten, but about one magnetic run in fifty ended in another state."}, "notes": ["A learned potential took the relaxation's first steps, and DFT finished it. No distortion of lower symmetry was looked for, except any that an order of spins or orbitals brings, so the crystal may be unstable against one.", "The hull is built from a list of measured and predicted phases of these elements, in the same method. Most of those were relaxed by a learned potential and then loosely by DFT, which in a few left the potential's cell as it was.", "The energies of the metals with a U, and of O₂, F₂ and Cl₂, each have a shift that is fitted to measured formation enthalpies.", "A label such as Cl1 counts that element's sites, in the structure's order.", "The formation energy is relative to bcc Rb, Ti's fitted energy and Cl₂'s fitted energy.", "In our tests on five chlorides and bromides, the gap in r²SCAN with a U was up to 1.5 eV too narrow.", "r²SCAN+U+rVV10 can choose the wrong magnetic order, or give one to a crystal that really has none.", "A U can give moments to a compound with one d electron that really has none, as it does the metal SrVO₃, and VO₂, whose ions really pair.", "With a U, an order of the d orbitals can distort a crystal far more than it really does."], "caution": "Some of these results are doubtful; see the notes after them.", "values": {"formation_energy_eV_per_atom": -1.987, "energy_above_hull_meV_per_atom": 20, "band_gap_eV": 0.57, "gap_is_direct": true, "least_direct_gap_eV": 0.57, "density_g_per_cm3": 2.54, "volume_Å3_per_atom": 28.66, "magnetic_order": "ferromagnetic", "kind_of_order_is_decided_in_this_method": false, "net_moment_μB_per_formula_unit": 3.0, "dimensions_of_bonding": 3, "is_polar": false, "nearest_neighbours_Å": {"Ti–Cl": 2.46, "Rb–Cl": 3.22}, "neighbours": {"Rb": "6 Cl (4 at 3.22 and 2 at 3.26 Å)", "Ti": "6 Cl (2 at 2.46, 2 at 2.50 and 2 at 2.51 Å) [TiCl₆ octahedron, angles 83 to 96°]", "Cl1": "2 Ti at 2.46 Å (88° apart) and 1 Rb at 3.26 Å", "Cl2": "2 Ti at 2.50 and 2.51 Å (97° apart) and 1 Rb at 3.22 Å"}, "shortest_distances_of_other_pairs_Å": {"Ti–Ti": 3.42}, "lowest_mixture_of_other_formulas": [{"formula": "Rb3Ti2Cl9", "space_group": "Cmc2_1", "share_of_atoms": 0.389, "formation_energy_eV_per_atom": -2.116, "structure_is_by_analogy": true}, {"formula": "TiCl2", "space_group": "P-3m1", "share_of_atoms": 0.333, "formation_energy_eV_per_atom": -1.881, "structure_is_from": "the Materials Project"}, {"formula": "RbTi2Cl7", "space_group": "P2_1/m", "share_of_atoms": 0.278, "formation_energy_eV_per_atom": -2.006, "structure_is_by_analogy": true}], "energy_above_that_mixture_meV_per_atom": 20}, "structure": {"cell": {"a": 6.388, "b": 10.772, "c": 7.497, "beta": 90.92}, "sites": [["Rb", "2a", 0, 0, 0], ["Ti", "4h", 0, 0.3411, 0.5], ["Cl", "4i", 0.3693, 0, 0.7056], ["Cl", "8j", 0.1705, 0.1756, 0.3173]], "relaxed_in": "r²SCAN+U+rVV10 (U = 1.4 eV on Ti)", "before_relaxation": {"source": "a calculated one from the Alexandria database", "space_group": "P-31m", "cell": {"a": 6.189, "c": 7.898}, "sites": [["Rb", "1a", 0, 0, 0], ["Ti", "2d", "1/3", "2/3", 0.5], ["Cl", "6k", 0.3478, 0, 0.3179]]}}, "notes_on_the_results": {"notes": ["The crystal's relaxation began in space group P-31m with 9 atoms in the primitive cell, and didn't keep that symmetry.", "Through its 6 Cl, Ti shares edges with 3 Ti. That count leaves out Rb.", "No other structure of this formula was found to lie lower.", "The magnetic order is undecided, since the lowest states are too close to rank with confidence.", "Occupations of the d shells' natural orbitals, out of 1 for each spin, with U = 1.4 eV on Ti: Ti, majority 0.99, 0.56, 0.20, 0.18, 0.07 and minority 0.17 × 2, 0.06, 0.05 × 2.", "The electrons with a U may settle in several states, and this is the lowest that a search found in this cell. The orbitals with a U have less symmetry than the starting structure, and the atoms were free to follow.", "The band gap is direct, at the zone-boundary point k = (0, 0, 0.5). Both edges of the gap belong to the majority spin. The valence bands are as high at the zone-boundary point k = (0.5, 0.5, 0), to within 0.01 eV. Here k is in the reciprocal axes of the conventional cell."]}, "run_times": {"relaxation_and_ground_state": ["The learned potential PET-MAD, first guess at the structure, which DFT may not use (9 atoms): 14 s on 4 vCPUs (AMD EPYC).", "r²SCAN+U+rVV10 single point, 5 runs (9 atoms, spin-polarised): from 38 s to 5.2 min (both of those: 48 k-points) on 4 vCPUs (Intel Xeon), summing to 9.6 min.", "r²SCAN+U+rVV10 search for the lowest filling of the orbitals, 3 runs (9 atoms, 12 k-points, spin-polarised, light settings): 23 s to 5.5 min each on 4 vCPUs (Intel Xeon), summing to 8.2 min.", "r²SCAN+U+rVV10 single point, 8 runs (9 atoms): from 10 s (3×3×3 k-mesh, spin-polarised, light settings) to 62 s (72 k-points, spin-polarised, light settings) on 4 vCPUs (Intel Xeon), summing to 4.4 min.", "r²SCAN+U+rVV10 single point, 21 runs (spin-polarised): from 4 s (9 atoms, 90 k-points, light settings) to 29 s (36 atoms, 24 k-points, light settings) on 16 vCPUs, summing to 4.8 min.", "r²SCAN+U+rVV10 relaxation, 6 runs (spin-polarised): from 9 s (9 atoms, 192 k-points, 2 steps) to 62 s (9 atoms, 72 k-points, 8 steps) on 16 vCPUs, summing to 3.0 min.", "r²SCAN+U+rVV10 single point with band energies, 2 runs (9 atoms, 192 k-points, spin-polarised): 14 s (bands at 27 k-points) and 31 s (bands at 167 k-points) on 16 vCPUs (Intel Xeon).", "Together these used 3.8 vCPU-hours."]}}